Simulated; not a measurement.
{"material": "amorphous Hf₅₀Ti₃₃W₁₇ oxide", "nominal_atomic_percent": {"Hf": 15.77, "O": 68.45, "Ti": 10.41, "W": 5.36}, "how_its_cells_were_made": "The learned potential PET-MAD-S 1.6 cooled 6 melts of about 102 atoms (starting temperature 4000 to 4400 K) at 87 to 96 K/ps, with its pressure corrected to DFT's, to 45% of their starting temperature, and then to 300 K in a few ps. VASP, in r²SCAN+rVV10 without spin, then relaxed each glass's atoms and volume at 0 K. Springs kept the hot anions from pairing. So fast a quench leaves more disorder than a real glass has, and the composition may really crystallise or unmix.", "cells": 6, "density": {"method": "The volume that VASP's r²SCAN+rVV10 gave after the learned potential's quench.", "known_error": "It was 4% from the measured density (root mean square) in 45 oxide glasses and dense films.", "g_per_cm3": 7.01}, "thermal_conductivity": {"method": "Calculated by the harmonic theory of Allen and Feldman, in r²SCAN+rVV10 without spin, by our plane-wave PAW DFT code. That relaxed each cell's atoms again at its volume, to 0.003 eV/Å, and found its force constants by perturbation theory, at 500 eV and Γ. They were interpolated to 4×4×4 wavevectors, with the long-ranged forces of the Born charges. A mode's diffusivity sums its couplings to the others by the heat flux, and we gave that sum's delta function a Gaussian's standard deviation of 1.1 to 1.2 meV, which is four spacings of the lower half of the modes. The modes have Bose–Einstein statistics, and the structure is frozen at every temperature. Anharmonicity, the long free paths of sound waves, any electrons' heat and a film's interfaces are left out.", "known_error": "It usually reads low, and it failed its check on films. For about 55 bulk oxide glasses at room temperature, it gave a median 0.8 of the measured value, and 0.65 to 1.1 for eight in ten. About a quarter of those were measured as diffusivities, which we multiplied by our own heat capacities. For 19 oxide and nitride films the median was 0.8 too, but that range was 0.5 to 1.6, and it predicted the changes between one laboratory's films no better than assuming none. In–Zn and In–Ga–Zn oxides read 0.45 to 0.75, and no oxide of Hf or Zr could be checked. Other temperatures are nearly unchecked, and the cold values can be much lower still, as Si₃N₄'s was at 100 K.", "numerical_tests": "In tests on three to fourteen oxide cells each, other k-points, a higher cutoff or HSE06 moved the value at 300 K by under 2%. Twice the atoms moved Al₂O₃'s by 2%, and SiO₂'s by −1 ± 8%. VASP's force constants, with our own sum, agreed within 3% in two cells.", "at_300_k_w_per_m_k": 0.736, "its_standard_error_over_the_cells": 0.02, "by_cell_at_300_k_w_per_m_k": {"1": 0.775, "2": 0.768, "3": 0.765, "4": 0.722, "5": 0.751, "6": 0.635}, "thermal_diffusivity_at_300_k_mm2_per_s": 0.308, "by_temperature_w_per_m_k": {"100 K": 0.351, "150 K": 0.489, "200 K": 0.596, "250 K": 0.676, "300 K": 0.736, "400 K": 0.814, "500 K": 0.859, "600 K": 0.887}}, "minimum_thermal_conductivity": {"method": "Cahill and Pohl's formula, for comparison, with the speeds of sound from Voigt's averages of VASP's r²SCAN+rVV10 elastic constants. For those a learned potential proposed how the ions follow a strain.", "known_error": "For about 75 oxides and nitrides, the value at 300 K was a median 1.0 times the measured one, and 0.7 to 1.6 for eight in ten. Such cells' Young's moduli average about a fifth under the measured ones, so the speeds are probably a tenth low.", "longitudinal_and_transverse_speeds_km_per_s": [4.5, 2.42], "at_300_k_w_per_m_k": 0.87, "at_high_temperature_w_per_m_k": 0.95}, "thermodynamics": {"method": "Our harmonic sums over the same r²SCAN+rVV10 modes of our DFT code, at constant volume.", "known_error": "They weren't checked against measurements. They leave out anharmonicity, expansion, the glass transition and the configurational entropy.", "heat_capacity_j_per_g_k": {"100 K": 0.14, "150 K": 0.21, "200 K": 0.266, "250 K": 0.308, "300 K": 0.34, "400 K": 0.382, "500 K": 0.406, "600 K": 0.421}, "vibrational_entropy_at_300_k_j_per_k_and_mole_of_atoms": 19.4, "zero_point_energy_mev_per_atom": 72.1}, "vibrations": {"method": "Our sums over the same harmonic r²SCAN+rVV10 modes and Allen–Feldman diffusivities of our DFT code, with the cells pooled. A participation ratio is 1 where all atoms share a mode's energy equally.", "known_error": "They weren't checked against measurements. In four cells of various glasses, VASP's wavenumbers agreed within about 5 cm⁻¹ (root mean square). So small a cell describes the lowest band poorly, and overstates a localised mode's participation ratio.", "columns": ["per cent of the modes", "their mean diffusivity in mm²/s", "per cent of the conductivity at 300 K", "their mean participation ratio at Γ", "per cent of the infrared intensity at Γ, by the Born charges of every cell"], "by_wavenumber_per_cm": {"0 to 100": [9.3, 0.508, 20.6, 0.22, 0.8], "100 to 200": [17.4, 0.32, 23.5, 0.31, 4.1], "200 to 300": [15.5, 0.268, 16.3, 0.38, 11.4], "300 to 400": [14.6, 0.271, 13.9, 0.37, 18.5], "400 to 500": [13.1, 0.253, 10.2, 0.32, 19.6], "500 to 600": [10.1, 0.245, 6.3, 0.26, 16.2], "600 to 700": [7.1, 0.303, 4.5, 0.23, 13.6], "700 to 800": [5.8, 0.322, 3.1, 0.24, 8.1], "800 to 900": [4.5, 0.268, 1.6, 0.17, 5.6], "900 to 1000": [2.3, 0.09, 0.2, 0.06, 1.9], "1000 to 1100": [0.3, 0.019, 0.0, 0.02, 0.2]}}, "dielectric_response": {"method": "Perturbation theory in r²SCAN+rVV10 by our DFT code, on a shifted 2×2×2 mesh, with the ions' part from the harmonic modes at Γ. One soft mode can dominate that part in a cell, so these are medians over every cell.", "known_error": "These weren't themselves checked against measurements. In 356 oxide cells both constants were a median 2% above those of a method in VASP, whose static constant erred by about 25% against measured oxides. That one was 1.6 to 1.8 times too high for five of nine films with much La or Zr, and only 0.4 to 0.6 of the four highest measured constants, those of Nb₂O₅, SrTa₂O₆, LaLuO₃ and a bismuth borate.", "electronic_dielectric_constant": 4.52, "static_dielectric_constant": 20.0, "mean_born_charges_e": {"Hf": 5.22, "O": -2.4, "Ti": 4.91, "W": 5.73}}, "run_times": ["r²SCAN+rVV10 relaxation, perturbation theory with a field and Allen–Feldman sums in our DFT code, 6 runs (101 to 102 atoms): 700 to 954 s each on 16 vCPUs (AMD EPYC)."]}